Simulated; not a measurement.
{"formula": "ReSbOF9", "space_group": "P2_1/c", "property": "Mössbauer parameters", "of": {"nucleus": "121Sb"}, "method": {"name": "r²SCAN+rVV10", "program": "dft", "known_error": "In our tests its isomer shifts missed 16 measured ones by 0.5 mm/s on average, and its quadrupole couplings missed 83 measured ones of various elements, three of them Sb's, by 10% in the median."}, "notes": ["The parameters are for atoms at rest. Velocities are for the γ ray of 37.13 keV. The coupling is eQVzz, for the ground level's tabulated quadrupole moment Q of −543 mb (Stone, IAEA, INDC(NDS)-0833, 2021).", "The hyperfine field rests on the calculated magnetic order, leaves out its orbital and dipolar parts, and isn't given as a value. At Sb in Pd₂MnSb it was 15% too large (Phys. Rev. C 13, OSTI 7362589).", "The isomer shift is against InSb, from the density at the nucleus by a straight line that is fitted to the measured shifts of 16 sites. In our tests that line put InSb itself at +0.47 mm/s, and not at zero. How well it ranks similar crystals hasn't been tested.", "Spin–orbit coupling is left out, which can move the gradients at and beside Re and Sb. In our tests it moved some heavy elements' by next to nothing, and Bi's in Bi₂Se₃ by over half.", "The gradients are those of the magnetic state, whose order, uneven filling of the orbitals or slight distortion can give a site a gradient or an asymmetry that the structure's symmetry forbids.", "Where the asymmetry is near 1, the signs and Vzz's axis say little.", "The remaining notes are on the crystal's structure and ground state.", "Without a U, the gap in r²SCAN+rVV10 of a compound with moments on an open d shell can be several times too narrow.", "With spin–orbit coupling a gap in r²SCAN+rVV10 is usually too narrow, so it needn't be nearer the real one than the gap without.", "The magnetic orders were compared without spin–orbit coupling, which is strong on Re, and can change which is lowest.", "r²SCAN+rVV10 can choose the wrong magnetic order, or give one to a crystal that really has none."], "caution": "The crystal's structure or ground state is in some doubt; see the notes after the results.", "values": {"sites": {"Sb": {"isomer_shift_mm_per_s": 9.49, "quadrupole_coupling_mm_per_s": 4.95, "Vzz_1e21_V_per_m2": -11.3, "asymmetry": 0.87, "Vzz_axis": "towards a neighbouring F", "contact_hyperfine_field_T": null}}}, "structure": {"cell": {"a": 5.369, "b": 9.815, "c": 12.208, "beta": 98.66}, "sites": [["Re", "4e", 0.1633, 0.0222, 0.2885], ["Sb", "4e", 0.4878, 0.7398, 0.5033], ["O", "4e", -0.0088, 0.156, 0.2472], ["F", "4e", 0.0569, 0.0851, 0.6464], ["F", "4e", 0.113, 0.589, 0.6667], ["F", "4e", 0.226, 0.6648, 0.0527], ["F", "4e", 0.2266, 0.1806, 0.0517], ["F", "4e", 0.2928, 0.5912, 0.4497], ["F", "4e", 0.2948, 0.091, 0.4424], ["F", "4e", 0.3969, 0.1744, 0.8547], ["F", "4e", 0.4104, 0.6527, 0.8679], ["F", "4e", 0.4812, 0.0621, 0.2559]], "relaxed_in": "r²SCAN+rVV10", "starting_structure": "a calculated one from the Materials Project"}, "ground_state": {"method": "r²SCAN+rVV10", "program": "dft", "energy_above_hull_meV_per_atom": 6, "magnetic_order": "antiferromagnetic", "kind_of_order_is_decided_in_this_method": false}, "notes_on_the_results": {"notes": ["At Sb the calculation gives a contact hyperfine field of size 3.0 T.", "By Löwdin's projections, Sb's valence shell holds 0.89 s and 1.45 p electrons, of which the p orbital along the axis of Vzz holds 0.48 electrons, and the two across it 0.49 each on average. These counts move charge from anions to cations, so they compare only between sites with like neighbours, and to about 0.03 electron. In our tests an imbalance of under 0.2 electron followed the gradient poorly. In a few test crystals an s electron was worth about −19 mm/s of shift, and a p electron +1.", "The remaining notes are on the crystal's structure and ground state.", "The magnetic order is undecided, since the lowest states are too close to rank with confidence.", "The ground state's band edges weren't searched for again with spin–orbit coupling, so its gap with that may be too wide."]}, "run_times": {"this_property": ["r²SCAN+rVV10 single point with electric field gradients (48 atoms, 72 k-points, spin-polarised): 4.4 min on 16 vCPUs (Intel Xeon).", "r²SCAN+rVV10 single point (48 atoms, 72 k-points, spin-polarised): 1.9 min on 16 vCPUs (AMD EPYC).", "Together these used 1.7 vCPU-hours."]}}